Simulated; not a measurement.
{"material": "amorphous Ca₇₀Mg₂₀La₁₀", "nominal_atomic_percent": {"Ca": 70.0, "La": 10.0, "Mg": 20.0}, "how_its_cells_were_made": "The learned potential PET-MAD-S 1.6 cooled 6 melts of about 100 atoms (starting temperature 1600 to 2000 K) at 18 to 22 K/ps, with its pressure corrected to DFT's, to 45% of their starting temperature, and then to 300 K in a few ps. VASP, in r²SCAN at one k-point, without spin, then relaxed each glass's atoms and volume at 0 K. So fast a quench leaves more disorder than a real glass has, and the composition may really crystallise or unmix.", "cell": "Number 5 of 6. One cell's values scatter about the glass's.", "atoms_in_the_cell": {"Ca": 70, "La": 10, "Mg": 20}, "structure": {"method": "A learned potential's quench, relaxed in r²SCAN by VASP.", "cubic_cell_side_angstrom": 15.712, "positions_angstrom": {"Ca": [[10.33, 2.44, 6.58], [4.05, 0.73, 6.43], [11.43, 14.24, 6.5], [1.22, 1.04, 0.03], [12.12, 14.99, 12.49], [10.01, 12.18, 3.34], [11.92, 2.3, 10.3], [5.99, 6.29, 2.79], [14.61, 7.99, 4.12], [15.67, 3.71, 10.53], [8.63, 8.77, 5.49], [1.65, 10.35, 2.8], [14.69, 9.17, 11.11], [13.24, 4.43, 3.85], [14.06, 2.55, 13.63], [11.16, 13.83, 0.24], [14.61, 15.59, 8.78], [12.6, 12.35, 9.66], [6.7, 2.5, 8.16], [9.4, 5.12, 8.98], [8.24, 15.21, 13.81], [12.04, 10.46, 6.0], [6.15, 10.24, 10.71], [3.23, 12.56, 5.36], [9.7, 11.64, 12.55], [7.8, 15.13, 5.78], [6.88, 2.59, 4.16], [15.15, 12.34, 6.15], [5.54, 11.86, 13.85], [4.83, 12.24, 1.67], [2.19, 10.29, 8.81], [8.65, 2.88, 12.1], [8.8, 11.77, 8.09], [10.94, 8.98, 9.53], [2.66, 2.75, 12.81], [11.67, 6.74, 6.49], [0.46, 14.09, 2.68], [6.33, 6.0, 6.63], [9.55, 5.27, 3.72], [13.63, 11.06, 1.82], [0.2, 8.69, 15.24], [1.65, 12.5, 15.04], [8.53, 7.11, 11.94], [4.21, 3.29, 1.1], [2.75, 7.82, 5.99], [11.2, 4.84, 13.74], [4.5, 15.36, 14.73], [3.37, 13.35, 11.35], [5.44, 13.67, 8.31], [8.3, 2.94, 0.58], [15.21, 7.4, 7.95], [3.91, 15.65, 3.01], [5.42, 4.79, 11.1], [0.27, 15.25, 12.38], [2.13, 6.56, 2.5], [10.47, 1.0, 3.14], [9.25, 15.37, 9.6], [5.67, 0.69, 11.2], [13.75, 11.68, 13.57], [4.34, 8.88, 0.16], [13.85, 0.92, 5.21], [7.44, 14.94, 1.87], [2.85, 4.7, 8.35], [2.69, 5.9, 14.49], [0.97, 2.35, 3.47], [2.45, 1.04, 9.55], [13.74, 3.9, 7.47], [12.71, 5.95, 10.56], [3.65, 4.05, 4.92], [11.75, 8.49, 13.36]], "La": [[12.92, 7.02, 0.79], [6.73, 11.88, 4.73], [1.96, 6.97, 11.18], [9.32, 7.02, 0.54], [7.73, 9.45, 1.97], [2.37, 9.82, 12.47], [5.55, 10.16, 6.95], [13.58, 1.29, 1.4], [6.68, 5.91, 14.88], [15.23, 4.6, 0.74]], "Mg": [[14.77, 6.16, 13.32], [14.43, 14.4, 15.36], [10.69, 10.22, 0.3], [1.89, 13.71, 8.31], [4.74, 9.35, 3.71], [5.04, 7.79, 12.59], [0.15, 12.39, 10.64], [1.13, 15.26, 5.76], [10.96, 1.45, 14.86], [7.64, 9.3, 14.29], [4.63, 7.66, 9.23], [7.04, 13.37, 11.21], [5.87, 2.67, 13.92], [0.9, 2.37, 6.89], [0.47, 5.19, 5.42], [11.09, 8.56, 3.18], [11.54, 3.93, 1.09], [12.87, 14.03, 3.36], [7.79, 8.15, 8.71], [8.14, 12.17, 0.11]]}}, "density": {"method": "The volume that VASP's r²SCAN gave after the learned potential's quench.", "known_error": "Against 31 measured amorphous metals it was 3% high on average, and its root-mean-square error in a change was 9%.", "g_per_cm3": 2.0}, "resistivity": {"method": "Calculated by the Kubo–Greenwood formula, in r²SCAN without spin, by our plane-wave PAW DFT code, at 500 eV on a shifted 3×3×3 mesh. The formula's delta function is broadened to a half-width of 0.1 eV at 1/e of its height. The conductivity is averaged over the axes. The structure is VASP's relaxed one, with no thermal motion, so the temperature enters only by the Fermi function. Spin–orbit coupling, localisation beyond the cell, and a real sample's impurities, voids and surfaces are left out.", "known_error": "It narrowly missed our bar on 93 measured amorphous metals with under 40% of Mn, Fe and Co. It was about 10% low on average, and the root-mean-square error of the logarithm was 26% (32% among films), against 53% for one constant. By a split made afterwards, the 71 that are based on transition metals give 21% against 28%, with 83% of clearly different pairs in the right order, where our bar is 85%. All ten that measure over 300 µΩ cm came out at 0.4 to 0.7 of that. Only one of the 93 held nitrogen, and none was a boride or phosphide of an early transition metal.", "at_300_k_microohm_cm": 104.0, "at_other_broadenings_microohm_cm": {"0.05 eV": 104.0, "0.2 eV": 113.0, "0.4 eV": 141.0}, "notes_on_the_results": {"cautions": ["Among the checked alloys that were calculated at 100 to 200 µΩ cm, one constant did as well as this method (22%), so a small difference from another such alloy may not be real."]}}, "density_of_states": {"method": "Our sums over the same levels, in r²SCAN without spin, by our plane-wave PAW DFT code, each broadened by exp(−x²/s²) with s = 0.15 eV, and counting both spins.", "known_error": "It wasn't checked against measurements. A measured Sommerfeld coefficient is larger than the bare one, by the electrons' coupling to vibrations and spins.", "at_the_fermi_level_per_ev_and_atom": 1.1}, "run_times": ["r²SCAN ground state and Kubo–Greenwood sums in our DFT code (100 atoms): 910 s on 16 vCPUs (AMD EPYC)."]}